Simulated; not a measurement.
{"formula": "VGaSn", "space_group": "Pnma", "property": "electric field gradients and quadrupole couplings", "method": {"name": "r²SCAN", "program": "dft", "known_error": "In our tests on 74 crystals, none a known magnet or with a U, 83 quadrupole couplings lay typically 10% from the measured ones, but small ones can be far off, and in four salts with nearly degenerate d orbitals Fe's Mössbauer splittings were mostly 1.6 to 3 times too large."}, "notes": ["The gradients are for atoms at rest. Vzz is the tensor's principal value of largest size. A coupling is the size of eQVzz/h, for the isotope's tabulated quadrupole moment Q (Stone, IAEA, INDC(NDS)-0833, 2021).", "Spin–orbit coupling is left out, which can move the gradients at and beside Sn. In our tests it moved some heavy elements' by next to nothing, and Bi's in Bi₂Se₃ by over half.", "The remaining notes are on the crystal's structure and ground state.", "r²SCAN puts grey tin, the reference for Sn, about 0.1 eV per atom too far below white tin, the metal (against the real difference in Mehl et al., arXiv:2010.07168). So a metal's formation energy can be about 0.1 eV too high for each Sn atom, as our fit to measured intermetallics also finds, with a wide scatter. That changes its energy above the hull only where elemental Sn is a competing phase.", "r²SCAN's large moments on V made several metals' volumes over 5% too large in our tests."], "caution": "Some of these results are doubtful; see the notes after them.", "values": {"sites": {"V": {"Vzz_1e21_V_per_m2": 2.8, "asymmetry": 0.32, "isotope": "51V", "quadrupole_coupling_size_MHz": 3.52, "highest_NQR_line_MHz": 0.747}, "Ga": {"Vzz_1e21_V_per_m2": 12.0, "asymmetry": 0.59, "Vzz_axis": "at 67° to its shortest bond (to Ga)", "isotope": "69Ga", "quadrupole_coupling_size_MHz": 49.4, "highest_NQR_line_MHz": 26.1}, "Sn": {"Vzz_1e21_V_per_m2": -23.4, "asymmetry": 0.45}}}, "structure": {"cell": {"a": 10.54, "b": 4.1, "c": 5.284}, "sites": [["V", "4c", 0.053, 0.25, 0.111], ["Ga", "4c", 0.0396, 0.25, 0.6191], ["Sn", "4c", 0.2829, 0.25, 0.3868]], "relaxed_in": "r²SCAN", "starting_structure": "a calculated one from the Alexandria database"}, "ground_state": {"method": "r²SCAN", "program": "dft", "energy_above_hull_meV_per_atom": 84, "magnetic_order": "antiferromagnetic"}, "notes_on_the_results": {"notes": ["By Löwdin's projections, Ga's p orbital along the axis of Vzz holds 0.62 electrons, and the two across it 0.86 each on average. These counts move charge from anions to cations, so they compare only between sites with like neighbours, and to about 0.03 electron. In our tests such counts followed large changes of a gradient, but not always those of about 10%.", "At V and Sn, a coarser mesh of k-points may change the gradient by up to a quarter, or by 0.04 × 10²¹ V/m² where it is small.", "The gradients are those of the magnetic state, whose order, uneven filling of the orbitals or slight distortion can give a site a gradient or an asymmetry that the structure's symmetry forbids. Where it makes a site's atoms differ, the largest is given. Vzz runs from +2.59 to +2.80 at V. An NQR line leaves out the hyperfine field of that order, which would split it.", "The remaining notes are on the crystal's structure and ground state.", "Only some starts reach its moments, and DFT often gives such a metal moments that the real one lacks, so this one's may not be real."]}, "run_times": {"this_property": ["r²SCAN single point with electric field gradients, 2 runs (24 atoms, spin-polarised): 44 s (192 k-points) and 3.0 min (384 k-points) on 16 vCPUs.", "r²SCAN single point (24 atoms, 192 k-points, spin-polarised): 1.9 min on 16 vCPUs (Intel Xeon).", "Together these used 90 vCPU-minutes."]}}